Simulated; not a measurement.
{"formula": "Ce3Pd3Bi4", "space_group": "I-43d", "property": "electric field gradients and quadrupole couplings", "method": {"name": "r²SCAN+rVV10", "program": "our DFT code", "known_error": "In our tests on 74 crystals, none a known magnet or with a U, 83 quadrupole couplings lay typically 10% from the measured ones, but small ones can be far off, and in four salts with nearly degenerate d orbitals Fe's Mössbauer splittings were mostly 1.6 to 3 times too large."}, "notes": ["The gradients are for atoms at rest. Vzz is the tensor's principal value of largest size. A coupling is the size of eQVzz/h, for the isotope's tabulated quadrupole moment Q (Stone, IAEA, INDC(NDS)-0833, 2021, and for Bi arXiv:2503.19488). The gradients are calculated with harder PAW data than usual, which can change the gradients at elements other than Bi by about a tenth.", "Spin–orbit coupling is left out, which can move the gradients at and beside Ce and Bi. In our tests it moved some heavy elements' by next to nothing, and Bi's in Bi₂Se₃ by over half.", "The gradient at Pd is what is left of large parts that cancel. In our repeats of gradients over 0.3 × 10²¹ V/m² that passed our other checks, our DFT code's and VASP's sizes differed by over a quarter at 3 of 36 sites of Pd and 12 of 55 of Pt.", "The remaining notes are on the crystal's structure and ground state.", "r²SCAN leaves the 4f electron of trivalent Ce at the Fermi level, which can make an insulator a metal. A partly filled 4f shell has several states in r²SCAN, and a calculation can end in one that is up to 0.1 eV per atom above the lowest.", "r²SCAN+rVV10 can give a metal moments that are too large, or that the real one lacks, and can choose the wrong order."], "caution": "Some of these results are doubtful; see the notes after them.", "structure": {"cell": {"a": 10.039}, "sites": [["Ce", "12a", 0.375, 0, 0.25], ["Pd", "12b", 0.875, 0, 0.25], ["Bi", "16c", 0.0843, 0.0843, 0.0843]], "relaxed_in": "r²SCAN+rVV10", "starting_structure": "a calculated one from the Materials Project"}, "values": {"sites": {"Ce": {"Vzz_1e21_V_per_m2": null}, "Pd": {"Vzz_1e21_V_per_m2": -2.74, "asymmetry": 0.22, "isotope": "105Pd", "quadrupole_coupling_size_MHz": 43.7, "highest_NQR_line_MHz": 13.0}, "Bi": {"Vzz_1e21_V_per_m2": -30.0, "asymmetry": 0.06, "isotope": "209Bi", "quadrupole_coupling_size_MHz": 306, "highest_NQR_line_MHz": 51.0}}}, "ground_state": {"method": "r²SCAN+rVV10", "program": "our DFT code", "energy_above_hull_meV_per_atom": 12, "magnetic_order": "ferrimagnetic", "kind_of_order_is_decided_in_this_method": false}, "notes_on_the_results": {"notes": ["In 10²¹ V/m², Vzz comes out as +4.24 (asymmetry 0.06) at Ce. That isn't given as a value, since the f shell may be partly filled, and this calculation can't be relied on for which of its orbitals are filled.", "At Bi, a coarser mesh of k-points changes the gradient by 15%.", "Among the atoms of Bi, Vzz lies along 8 different directions.", "By Löwdin's projections, Bi's p orbital along the axis of Vzz holds 1.26 electrons, and the two across it 1.12 each on average. These counts move charge from anions to cations, so they compare only between sites with like neighbours, and to about 0.03 electron. In our tests an imbalance of under 0.2 electron followed the gradient poorly.", "At Pd, a coarser mesh of k-points may change the gradient by up to a quarter, or by 0.04 × 10²¹ V/m² where it is small.", "The gradients are those of the magnetic state, whose order, uneven filling of the orbitals or slight distortion can give a site a gradient or an asymmetry that the structure's symmetry forbids. Where it makes a site's atoms differ, the largest is given. Vzz runs from −30.0 to −22.9 at Bi, from +4.08 to +4.24 at Ce and from −2.74 to −2.63 at Pd. An NQR line leaves out the hyperfine field of that order, which would split it.", "The remaining notes are on the crystal's structure and ground state.", "The magnetic order is undecided, since the lowest states are too close to rank with confidence.", "The magnetic order is in doubt, since the runs that ranked the orders may have filled the orbitals differently.", "In its magnetic order, a distortion shifts atoms by up to 0.01 Å, which is averaged out in the structure that is given."]}, "run_times": {"this_property": ["Our DFT code, r²SCAN+rVV10 single point with electric field gradients (20 atoms, 490 k-points, spin-polarised, 800 eV cutoff): 3.1 h on 32 vCPUs (AMD EPYC).", "Our DFT code, r²SCAN+rVV10 single point with electric field gradients (20 atoms, 192 k-points, spin-polarised, 800 eV cutoff): 2.2 h on 16 vCPUs (AMD EPYC).", "Our DFT code, r²SCAN+rVV10 single point, with its SCF unconverged (20 atoms, 6×6×6 k-mesh, spin-polarised): 27 min on 16 vCPUs (AMD EPYC).", "Our DFT code, r²SCAN+rVV10 single point (20 atoms, 6×6×6 k-mesh, spin-polarised): 62 min on 32 vCPUs (AMD EPYC).", "Together these used 174 vCPU-hours."]}}